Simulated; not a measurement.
{"formula": "C15H13N3O4", "space_group": "P2_1", "property": "electric field gradients and quadrupole couplings", "method": {"name": "r²SCAN+rVV10", "program": "dft", "known_error": "In our tests on 74 crystals, 83 quadrupole couplings of various elements lay typically 10% from the measured ones, and within 25% four times in five, though small ones can be far off."}, "notes": ["The gradients are for atoms at rest. Vzz is the tensor's principal value of largest size. A coupling is the size of eQVzz/h, for the isotope's tabulated quadrupole moment Q (Stone, IAEA, INDC(NDS)-0833, 2021). A site's number counts its element's sites in the structure's order.", "Our tests had no ²H, and no ¹⁴N in a molecule. Where water or a CH₃, NH₃ or NH₄ group turns, a measured coupling is an average, and can be far smaller."], "caution": "The crystal's structure or ground state is in some doubt; see the notes after the results.", "values": {"sites": {"C1": {"Vzz_1e21_V_per_m2": 2.16, "asymmetry": 0.34}, "C2": {"Vzz_1e21_V_per_m2": 3.54, "asymmetry": 0.08}, "C3": {"Vzz_1e21_V_per_m2": 2.03, "asymmetry": 0.26}, "C4": {"Vzz_1e21_V_per_m2": 2.84, "asymmetry": 0.19}, "C5": {"Vzz_1e21_V_per_m2": 3.3, "asymmetry": 0.22}, "C6": {"Vzz_1e21_V_per_m2": -3.7, "asymmetry": 0.04}, "C7": {"Vzz_1e21_V_per_m2": 3.11, "asymmetry": 0.07}, "C8": {"Vzz_1e21_V_per_m2": 2.94, "asymmetry": 0.06}, "C9": {"Vzz_1e21_V_per_m2": 3.32, "asymmetry": 0.1}, "C10": {"Vzz_1e21_V_per_m2": 2.39, "asymmetry": 0.43}, "C11": {"Vzz_1e21_V_per_m2": -3.1, "asymmetry": 0.66}, "C12": {"Vzz_1e21_V_per_m2": 1.58, "asymmetry": 0.8}, "C13": {"Vzz_1e21_V_per_m2": 3.22, "asymmetry": 0.25}, "C14": {"Vzz_1e21_V_per_m2": 4.71, "asymmetry": 0.09}, "C15": {"Vzz_1e21_V_per_m2": 3.28, "asymmetry": 0.66}, "H1": {"Vzz_1e21_V_per_m2": 2.88, "asymmetry": 0.06, "isotope": "2H", "quadrupole_coupling_size_MHz": 0.199, "highest_NQR_line_MHz": 0.152}, "H2": {"Vzz_1e21_V_per_m2": 2.85, "asymmetry": 0.03, "isotope": "2H", "quadrupole_coupling_size_MHz": 0.197, "highest_NQR_line_MHz": 0.149}, "H3": {"Vzz_1e21_V_per_m2": 2.82, "asymmetry": 0.05, "isotope": "2H", "quadrupole_coupling_size_MHz": 0.195, "highest_NQR_line_MHz": 0.149}, "H4": {"Vzz_1e21_V_per_m2": 2.82, "asymmetry": 0.09, "isotope": "2H", "quadrupole_coupling_size_MHz": 0.195, "highest_NQR_line_MHz": 0.15}, "H5": {"Vzz_1e21_V_per_m2": 2.83, "asymmetry": 0.07, "isotope": "2H", "quadrupole_coupling_size_MHz": 0.196, "highest_NQR_line_MHz": 0.15}, "H6": {"Vzz_1e21_V_per_m2": 2.84, "asymmetry": 0.05, "isotope": "2H", "quadrupole_coupling_size_MHz": 0.196, "highest_NQR_line_MHz": 0.149}, "H7": {"Vzz_1e21_V_per_m2": 2.93, "asymmetry": 0.04, "isotope": "2H", "quadrupole_coupling_size_MHz": 0.203, "highest_NQR_line_MHz": 0.154}, "H8": {"Vzz_1e21_V_per_m2": 2.61, "asymmetry": 0.1, "isotope": "2H", "quadrupole_coupling_size_MHz": 0.181, "highest_NQR_line_MHz": 0.14}, "H9": {"Vzz_1e21_V_per_m2": 2.68, "asymmetry": 0.09, "isotope": "2H", "quadrupole_coupling_size_MHz": 0.185, "highest_NQR_line_MHz": 0.143}, "H10": {"Vzz_1e21_V_per_m2": 2.89, "asymmetry": 0.04, "isotope": "2H", "quadrupole_coupling_size_MHz": 0.2, "highest_NQR_line_MHz": 0.151}, "H11": {"Vzz_1e21_V_per_m2": 2.71, "asymmetry": 0.1, "isotope": "2H", "quadrupole_coupling_size_MHz": 0.187, "highest_NQR_line_MHz": 0.145}, "H12": {"Vzz_1e21_V_per_m2": 2.97, "asymmetry": 0.23, "isotope": "2H", "quadrupole_coupling_size_MHz": 0.205, "highest_NQR_line_MHz": 0.165}, "H13": {"Vzz_1e21_V_per_m2": 2.73, "asymmetry": 0.1, "isotope": "2H", "quadrupole_coupling_size_MHz": 0.189, "highest_NQR_line_MHz": 0.146}, "O1": {"Vzz_1e21_V_per_m2": 17.0, "asymmetry": 0.66, "isotope": "17O", "quadrupole_coupling_size_MHz": 10.5, "highest_NQR_line_MHz": 2.94}, "O2": {"Vzz_1e21_V_per_m2": -22.3, "asymmetry": 0.64, "isotope": "17O", "quadrupole_coupling_size_MHz": 13.8, "highest_NQR_line_MHz": 3.88}, "O3": {"Vzz_1e21_V_per_m2": -22.0, "asymmetry": 0.69, "isotope": "17O", "quadrupole_coupling_size_MHz": 13.6, "highest_NQR_line_MHz": 3.79}, "O4": {"Vzz_1e21_V_per_m2": -15.3, "asymmetry": 0.28, "isotope": "17O", "quadrupole_coupling_size_MHz": 9.44, "highest_NQR_line_MHz": 2.79}, "N1": {"Vzz_1e21_V_per_m2": -11.3, "asymmetry": 0.19, "Vzz_axis": "at 43° to its shortest bond (to C)", "isotope": "14N", "quadrupole_coupling_size_MHz": 5.59, "highest_NQR_line_MHz": 4.46}, "N2": {"Vzz_1e21_V_per_m2": -2.53, "asymmetry": 0.1, "Vzz_axis": "at 61° to its shortest bond (to O)", "isotope": "14N", "quadrupole_coupling_size_MHz": 1.25, "highest_NQR_line_MHz": 0.968}, "N3": {"Vzz_1e21_V_per_m2": -7.95, "asymmetry": 0.74, "Vzz_axis": "at 86° to the line to its nearest atom, an H", "isotope": "14N", "quadrupole_coupling_size_MHz": 3.93, "highest_NQR_line_MHz": 3.68}}}, "structure": {"cell": {"a": 6.694, "b": 4.797, "c": 20.485, "beta": 93.93}, "sites": [["C", "2a", 0.0301, -0.0168, 0.0711], ["C", "2a", 0.015, 0.971, 0.5853], ["C", "2a", 0.0524, 0.8431, 0.8521], ["C", "2a", 0.054, 0.8019, 0.6406], ["C", "2a", 0.0805, 0.0899, 0.3466], ["C", "2a", 0.1003, 0.6898, 0.909], ["C", "2a", 0.1262, 0.2876, 0.1842], ["C", "2a", 0.1533, 0.4268, 0.457], ["C", "2a", 0.2045, 0.9268, 0.1082], ["C", "2a", 0.2318, 0.8511, 0.6841], ["C", "2a", 0.2496, 0.0559, 0.3886], ["C", "2a", 0.256, 0.0783, 0.1654], ["C", "2a", 0.2894, 0.2193, 0.444], ["C", "2a", 0.3987, 0.9487, 0.9343], ["C", "2a", 0.4432, 1, 0.2034], ["H", "2a", 0.0099, 0.3687, 0.9735], ["H", "2a", 0.0546, 0.9587, 0.3039], ["H", "2a", 0.1201, 0.1353, 0.5758], ["H", "2a", 0.1516, 1.0038, 0.8359], ["H", "2a", 0.1618, 0.4075, 0.2284], ["H", "2a", 0.1798, 0.5561, 0.5002], ["H", "2a", 0.3036, 0.7638, 0.0935], ["H", "2a", 0.296, 1.0603, 0.6863], ["H", "2a", 0.3199, 0.1484, 0.9348], ["H", "2a", 0.4226, 0.1842, 0.4758], ["H", "2a", 0.459, 0.9207, 0.8867], ["H", "2a", 0.4857, 0.4089, 0.2359], ["H", "2a", 0.4809, 0.445, 0.0272], ["O", "2a", 0.2681, 0.7248, 0.9487], ["O", "2a", 0.3491, 0.6833, 0.3276], ["O", "2a", 0.456, 0.313, 0.5893], ["O", "2a", 0.4817, 0.2664, 0.8001], ["N", "2a", 0.3079, 0.6463, 0.7177], ["N", "2a", 0.391, 0.8364, 0.3743], ["N", "2a", 0.4723, 0.7049, 0.7573]], "relaxed_in": "r²SCAN+rVV10", "starting_structure": "a measured one from the Crystallography Open Database"}, "ground_state": {"method": "r²SCAN+rVV10", "program": "dft", "energy_above_hull_meV_per_atom": 341, "magnetic_order": "none"}, "notes_on_the_results": {"notes": ["By Löwdin's projections, N1's p orbital along the axis of Vzz holds 1.58 electrons, and the two across it 1.08 each on average; N2's p orbital along the axis of Vzz holds 1.13 electrons, and the two across it 1.06 each on average; N3's p orbital along the axis of Vzz holds 1.57 electrons, and the two across it 1.18 each on average. These counts move charge from anions to cations, so they compare only between sites with like neighbours, and to about 0.03 electron. In our tests such counts followed large changes of a gradient, but not always those of about 10%.", "The remaining notes are on the crystal's structure and ground state.", "Its volume ends 7% smaller than in the measured structure from which it began. The calculation leaves out thermal and zero-point expansion.", "In our tests on crystals of molecules, so narrow a gap in r²SCAN+rVV10 was typically 25 to 40% narrower than HSE06's, which may itself be too narrow."]}, "run_times": {"this_property": ["r²SCAN+rVV10 single point with electric field gradients (70 atoms, 60 k-points): 63 s on 16 vCPUs (Intel Xeon).", "r²SCAN+rVV10 single point (70 atoms, 60 k-points): 69 s on 16 vCPUs (Intel Xeon).", "Together these used 35 vCPU-minutes."]}}